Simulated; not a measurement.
{"formula": "AgCu2GeS4", "space_group": "I-42m", "property": "electric field gradients and quadrupole couplings", "method": {"name": "r²SCAN", "program": "dft", "known_error": "In our tests on 74 crystals, 83 quadrupole couplings of various elements lay typically 10% from the measured ones, and within 25% four times in five, though small ones can be far off."}, "notes": ["The gradients are for atoms at rest. Vzz is the tensor's principal value of largest size. A coupling is the size of eQVzz/h, for the isotope's tabulated quadrupole moment Q (Stone, IAEA, INDC(NDS)-0833, 2021)."], "caution": "Some of these results are doubtful; see the notes after them.", "structure": {"cell": {"a": 5.481, "c": 10.279}, "sites": [["Ag", "2a", 0, 0, 0], ["Cu", "4d", 0, 0.5, 0.25], ["Ge", "2b", 0, 0, 0.5], ["S", "8i", 0.2296, 0.2296, 0.3669]], "relaxed_in": "r²SCAN", "starting_structure": "a calculated one from the Alexandria database"}, "values": {"sites": {"Ag": {"Vzz_1e21_V_per_m2": 4.15, "asymmetry": 0.0}, "Cu": {"Vzz_1e21_V_per_m2": -0.31, "asymmetry": 0.0, "Vzz_axis": "along c", "isotope": "63Cu", "quadrupole_coupling_size_MHz": 1.64, "highest_NQR_line_MHz": 0.819}, "Ge": {"Vzz_1e21_V_per_m2": -1.2, "asymmetry": 0.0, "isotope": "73Ge", "quadrupole_coupling_size_MHz": 5.67, "highest_NQR_line_MHz": 0.944}, "S": {"Vzz_1e21_V_per_m2": 12.0, "asymmetry": 0.1, "isotope": "33S", "quadrupole_coupling_size_MHz": 20.2, "highest_NQR_line_MHz": 10.1}}}, "ground_state": {"method": "r²SCAN", "program": "dft", "energy_above_hull_meV_per_atom": 11, "magnetic_order": "none", "kind_of_order_is_decided_in_this_method": false}, "notes_on_the_results": {"notes": ["By Löwdin's projections, Cu's d orbitals hold 9.69 electrons, and dxy + dx²−y² − (dxz + dyz)/2 − dz² is −0.03, with z along the axis of Vzz. These counts move charge from anions to cations, so they compare only between sites with like neighbours, and to about 0.03 electron. A positive imbalance makes Vzz more positive, but uneven p orbitals, which aren't counted, often outweigh it.", "At Ag, Ge and S, a coarser mesh of k-points may change the gradient by up to a quarter, or by 0.04 × 10²¹ V/m² where it is small.", "The remaining notes are on the crystal's structure and ground state.", "The magnetic order is undecided, since the lowest states are too close to rank with confidence."]}, "run_times": {"this_property": ["r²SCAN single point with electric field gradients (8 atoms, 15×15×15 k-mesh): 24 s on 16 vCPUs (AMD EPYC).", "r²SCAN single point with electric field gradients (8 atoms, 1,152 k-points): 33 s on 4 vCPUs (AMD EPYC).", "r²SCAN single point (8 atoms, 600 k-points): 22 s on 4 vCPUs (AMD EPYC).", "Together these used 10 vCPU-minutes."]}}